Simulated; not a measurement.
{"formula": "YRu4P12", "space_group": "Im-3", "property": "orbital make-up of the electronic states", "method": {"name": "r²SCAN, with Löwdin's projections of the states", "program": "our DFT code", "known_error": "In our tests on 61 crystals, our DFT code and VASP agreed within 0.05 eV on a centre and 1 point on a share nine times in ten, but another choice of orbitals often changes a share by 10 to 60% of itself, and typically moves a centre by 0.1 eV, or by 0.3 for an early metal's d and 0.7 for a metal's p."}, "notes": ["Our DFT code projects the states on free atoms' orbitals, made orthogonal by Löwdin's method, and our own script averages over energy, so counts and shares are approximate.", "A shell's centre is the mean energy of the middle 80% of its filled states, over all its element's atoms, and its marks are the means around their 10% and 90% points. Its count includes its share of the bonds, so a formally empty shell has one too.", "Energies are from the Fermi level, and states are counted down to −12 eV, or −17 for Y 4d and P 3p. A shell may have gaps between its marks, so its centre is a mean and needn't be a level. Weight in a distant band can pull a mark far out, and the centre too.", "Densities of states are of both spins, and are converged to about 5%, except beside narrow peaks and in dips. Those at the Fermi level are averaged over about 0.1 eV, so beside a steep edge they take in its tail.", "The rest of the states lies in shells that aren't named, such as most elements' outer s, or in no orbital, as between the atoms. Most metals' empty p shells aren't projected on, so their neighbours' counts and shares take in part of that weight.", "The d shell of Y is wide enough to take in part of the neighbours' states, so its weight in the filled states and at the Fermi level can be too high."], "structure": {"cell": {"a": 8.052}, "sites": [["Y", "2a", 0, 0, 0], ["Ru", "8c", 0.25, 0.25, 0.25], ["P", "24g", 0, 0.1427, 0.357]], "relaxed_in": "r²SCAN", "starting_structure": "a calculated one from the Materials Cloud three-dimensional crystals database, as copied in the data set Massive Atomic Diversity"}, "values": {"filled_shells": {"Y 4d": {"electrons_per_atom": 1.9, "centre_eV": -3.85, "lower_mark_eV": null, "upper_mark_eV": -0.8}, "Ru 4d": {"electrons_per_atom": 7.4, "centre_eV": -2.49, "lower_mark_eV": -5.9, "upper_mark_eV": -0.8}, "P 3p": {"electrons_per_atom": 3.4, "centre_eV": -3.98, "lower_mark_eV": -8.8, "upper_mark_eV": -1.0}}, "states_at_the_fermi_level_per_eV_per_atom": 0.24, "mean_states_per_eV_per_atom_in_ranges_from_the_fermi_level": {"−1.5 to 0 eV": 0.73, "−0.3 to 0 eV": 0.16, "0 to 0.3 eV": 0.13, "0 to 1.5 eV": 0.14}, "shares_at_the_fermi_level_percent": {"P 3p": 68, "Ru 4d": 21, "Y 4d": 2, "the rest": 10}, "states_at_the_fermi_level_per_eV_per_atom_of_its_element": {"Y 4d": 0.073, "Ru 4d": 0.21, "P 3p": 0.23}}, "ground_state": {"method": "r²SCAN", "program": "our DFT code", "energy_above_hull_meV_per_atom": 50, "magnetic_order": "none"}, "notes_on_the_results": {"notes": ["Part of Y 4d lies far down, among the s bands, which pull its lower mark down to −10.5 eV, so that isn't given as a value.", "Within 1.5 eV of the Fermi level the density of states, per eV and atom and averaged over about 0.1 eV, is highest (1.16) at −1.15 eV. It stays above half of that from −2.78 to −0.48 eV. Within 1.5 eV of the Fermi level it is lowest (0.013) at +0.95 eV."]}, "run_times": {"this_property": ["Our DFT code, r²SCAN single point with density of states (17 atoms, 6×6×6 k-mesh, 12×12×12 k-mesh for the density of states): 10 s on 16 vCPUs (AMD EPYC)."]}}